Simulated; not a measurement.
{"formula": "BiMnIn2Se6", "space_group": "C2/c", "property": "electric field gradients and quadrupole couplings", "method": {"name": "r²SCAN+rVV10", "program": "dft", "known_error": "In our tests on 74 crystals, none a known magnet or with a U, 83 quadrupole couplings lay typically 10% from the measured ones, but small ones can be far off, and in four salts with nearly degenerate d orbitals Fe's Mössbauer splittings were mostly 1.6 to 3 times too large."}, "notes": ["The gradients are for atoms at rest. Vzz is the tensor's principal value of largest size. A coupling is the size of eQVzz/h, for the isotope's tabulated quadrupole moment Q (Stone, IAEA, INDC(NDS)-0833, 2021, and for Bi arXiv:2503.19488). A site's number counts its element's sites in the structure's order. The gradients are calculated with harder PAW data than usual, which can change the gradients at elements other than Bi by about a tenth.", "Spin–orbit coupling is left out, which can move the gradients at and beside Bi and In. In our tests it moved some heavy elements' by next to nothing, and Bi's in Bi₂Se₃ by over half.", "The gradients are those of the magnetic state, whose order, uneven filling of the orbitals or slight distortion can give a site a gradient or an asymmetry that the structure's symmetry forbids. Where it makes a site's atoms differ, the largest is given. An NQR line leaves out the hyperfine field of that order, which would split it.", "The remaining notes are on the crystal's structure and ground state.", "Without a U, r²SCAN+rVV10 can turn an insulating sulfide or selenide with moments into a metal, as r²SCAN did GaV₄S₈ in our tests, though most such metals had no gap in HSE06 either.", "r²SCAN+rVV10 can give a metal moments that are too large, or that the real one lacks, and can choose the wrong order."], "caution": "Some of these results are doubtful; see the notes after them.", "structure": {"cell": {"a": 12.801, "b": 12.307, "c": 7.021, "beta": 101.39}, "sites": [["Bi", "4e", 0, 0.0953, 0.25], ["Mn", "4e", 0, 0.7395, 0.25], ["In", "8f", 0.1707, 0.4119, 0.2898], ["Se", "8f", 0.1182, 0.0995, 0.6484], ["Se", "8f", 0.1251, 0.2425, 0.0738], ["Se", "8f", 0.1329, 0.3976, 0.6383]], "relaxed_in": "r²SCAN+rVV10", "starting_structure": "a calculated one from the Alexandria database"}, "values": {"sites": {"Bi": {"Vzz_1e21_V_per_m2": 2.81, "asymmetry": 0.67, "Vzz_axis": "at 64° to its shortest bond (to Se)", "isotope": "209Bi", "quadrupole_coupling_size_MHz": 28.6, "highest_NQR_line_MHz": 4.59}, "Mn": {"Vzz_1e21_V_per_m2": -0.46, "asymmetry": 0.05, "isotope": "55Mn", "quadrupole_coupling_size_MHz": 3.63, "highest_NQR_line_MHz": 1.09}, "In": {"Vzz_1e21_V_per_m2": 6.74, "asymmetry": 0.44, "isotope": "115In", "quadrupole_coupling_size_MHz": 126, "highest_NQR_line_MHz": 20.6}, "Se1": {"Vzz_1e21_V_per_m2": 10.1, "asymmetry": 0.3}, "Se2": {"Vzz_1e21_V_per_m2": -14.9, "asymmetry": 0.83}, "Se3": {"Vzz_1e21_V_per_m2": -27.5, "asymmetry": 0.25}}}, "ground_state": {"method": "r²SCAN+rVV10", "program": "dft", "energy_above_hull_meV_per_atom": 79, "magnetic_order": "ferromagnetic"}, "notes_on_the_results": {"notes": ["By Löwdin's projections, Bi's p orbital along the axis of Vzz holds 0.76 electrons, and the two across it 0.76 each on average. These counts move charge from anions to cations, so they compare only between sites with like neighbours, and to about 0.03 electron. In our tests an imbalance of under 0.2 electron followed the gradient poorly.", "At Mn, In, Se1, Se2 and Se3, a coarser mesh of k-points may change the gradient by up to a quarter, or by 0.04 × 10²¹ V/m² where it is small.", "Where the asymmetry is near 1, Vzz's sign and axis say little."]}, "run_times": {"this_property": ["r²SCAN+rVV10 single point with electric field gradients (20 atoms, 405 k-points, spin-polarised, 800 eV cutoff): 6.0 min on 32 vCPUs (AMD EPYC).", "r²SCAN+rVV10 single point with electric field gradients (20 atoms, 196 k-points, spin-polarised, 800 eV cutoff): 9.2 min on 16 vCPUs (Intel Xeon).", "r²SCAN+rVV10 single point (20 atoms, 192 k-points, spin-polarised): 3.6 min on 16 vCPUs (Intel Xeon).", "Together these used 6.6 vCPU-hours."]}}